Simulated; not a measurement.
{"formula": "CsTlAgBr6", "space_group": "C2", "property": "relaxed structure and formation energy", "method": {"name": "r²SCAN+rVV10", "program": "dft"}, "notes": ["The values with spin–orbit coupling rest on a further run, with no atom moved and the spins started along c. All the others leave it out.", "The hull is built from a list of measured and predicted phases of these elements, in the same method. Most of those were relaxed by a learned potential and then loosely by DFT, which in a few left the potential's cell as it was.", "In our tests the cohesive energies of 22 transition metals missed by 0.4 eV per atom on average, and a compound carries its elements' errors in proportion.", "Without spin–orbit coupling, which lowers free atoms of Tl, Pb, Bi and Po, the cohesive energy is too high.", "A label such as Br1 counts that element's sites, in the structure's order.", "The formation energy is relative to bcc Cs, hcp Tl, fcc Ag and solid Br₂.", "Our list of phases has no other structure of this formula, so none was compared.", "Its gap is called direct or indirect in the zone of the magnetic cell, which is twice as large as the crystal's primitive cell and folds its bands.", "Without a U, the gap in r²SCAN+rVV10 of a compound with moments on an open d shell can be several times too narrow.", "r²SCAN+rVV10 can choose the wrong magnetic order, or give one to a crystal that really has none."], "structure": {"cell": {"a": 7.454, "b": 11.573, "c": 8.034, "beta": 95.46}, "sites": [["Cs", "2a", 0, 0, 0], ["Tl", "2b", 0, 0.3454, 0.5], ["Ag", "2b", 0, 0.6963, 0.5], ["Br", "4c", 0.1273, 0.5338, 0.6998], ["Br", "4c", 0.1822, 0.2107, 0.7257], ["Br", "4c", 0.1895, 0.8505, 0.6764]], "relaxed_in": "r²SCAN+rVV10", "before_relaxation": {"source": "a calculated one from the Alexandria database", "space_group": "C2", "cell": {"a": 7.777, "b": 11.965, "c": 8.028, "beta": 96}, "sites": [["Cs", "2a", 0, 0, 0], ["Tl", "2b", 0, 0.3432, 0.5], ["Ag", "2b", 0, 0.6907, 0.5], ["Br", "4c", 0.1095, 0.5296, 0.708], ["Br", "4c", 0.179, 0.2138, 0.7309], ["Br", "4c", 0.1918, 0.8403, 0.6761]]}}, "values": {"formation_energy_eV_per_atom": -0.789, "energy_above_hull_meV_per_atom": 80, "cohesive_energy_eV_per_atom": 2.48, "band_gap_eV": 0.48, "gap_is_direct": false, "least_direct_gap_eV": 0.57, "density_g_per_cm3": 4.45, "volume_Å3_per_atom": 38.32, "magnetic_order": "antiferromagnetic", "kind_of_order_is_decided_in_this_method": true, "net_moment_μB_per_formula_unit": 0.0, "formation_energy_with_spin_orbit_eV_per_atom": -0.78, "band_gap_with_spin_orbit_eV": 0.46, "dimensions_of_bonding": 3, "is_polar": true, "nearest_neighbours_Å": {"Ag–Br": 2.59, "Tl–Br": 2.66, "Cs–Br": 3.52}, "neighbours": {"Cs": "6 Br (2 at 3.52, 2 at 3.53 and 2 at 3.64 Å) [CsBr₆ octahedron, angles 72 to 121°]", "Tl": "6 Br (2 at 2.66, 2 at 2.82 and 2 at 2.83 Å) [TlBr₆ octahedron, angles 79 to 108°]", "Ag": "6 Br (2 at 2.59, 2 at 2.61 and 2 at 3.12 Å) [AgBr₆ octahedron, uneven bonds, angles 83 to 98°]", "Br1": "1 Ag at 2.59 Å, 1 Tl at 2.82 Å (Ag–Br–Tl 97°) and 1 Cs at 3.52 Å", "Br2": "1 Tl at 2.66 Å, 1 Ag at 3.12 Å (Tl–Br–Ag 90°) and 1 Cs at 3.64 Å", "Br3": "1 Ag at 2.61 Å, 1 Tl at 2.83 Å (Ag–Br–Tl 98°) and 1 Cs at 3.53 Å"}, "lowest_mixture_of_other_formulas": [{"formula": "CsAgBr3", "space_group": "Pm-3m", "share_of_atoms": 0.556, "formation_energy_eV_per_atom": -1.103, "structure_is_from": "the Materials Project"}, {"formula": "TlBr3", "space_group": "C2/m", "share_of_atoms": 0.444, "formation_energy_eV_per_atom": -0.577, "structure_is_by_analogy": true}], "energy_above_that_mixture_meV_per_atom": 80}, "notes_on_the_results": {"notes": ["DFT reaches this structure both by itself and after a learned potential has taken the relaxation's first steps. No distortion of lower symmetry was looked for, except any that an order of spins or orbitals brings, so the crystal may be unstable against one.", "Through its 6 Br, Tl shares edges with 3 Ag. Through its 6 Br, Ag shares edges with 3 Tl. That count leaves out Cs.", "Spin–orbit coupling changes the gap by at most a third, and on average narrows the direct gaps by under a third of the least one, so the bands are taken not to be inverted by it."], "on_the_method": {"known_error": "On compounds with a large volume per atom in our tests, it missed measured formation enthalpies by 0.06 eV per atom and volumes by 1.7% on average. Its competing phases and elements may have used any of our builds. Put on one zero, their energies agreed within 0.13 meV per atom in nine of ten, but about one magnetic run in fifty ended in another state."}}, "run_times": {"relaxation_and_ground_state": ["The learned potential PET-MAD, first guess at the structure, which DFT may not use (9 atoms): 18 s on 4 vCPUs (Intel Xeon).", "r²SCAN+rVV10 single point, 3 runs (9 atoms): from 11 s (60 k-points, light settings) to 17 s (24 k-points, spin-polarised) on 4 vCPUs (Intel Xeon), summing to 44 s.", "r²SCAN+rVV10 single point, 10 runs (spin-polarised): from 5 s (9 atoms, 64 k-points, light settings) to 21 s (18 atoms, 32 k-points, light settings) on 16 vCPUs, summing to 1.9 min.", "r²SCAN+rVV10 relaxation, 5 runs (spin-polarised): from 14 s (9 atoms, 24 k-points, 6 steps) to 29 s (9 atoms, 60 k-points, 8 steps) on 16 vCPUs, summing to 1.8 min.", "r²SCAN+rVV10 single point with band energies, 3 runs (18 atoms, spin-polarised): from 15 s (18 k-points, bands at 12 k-points) to 2.5 min (72 k-points, bands at 140 k-points) on 16 vCPUs (Intel Xeon), summing to 4.4 min.", "r²SCAN+rVV10+SOC single point with band energies, 2 runs (18 atoms, 18 k-points): 51 s (bands at 12 k-points) and 61 s (with a search for the band edges over many further k-points) on 16 vCPUs (Intel Xeon).", "Together these used 2.7 vCPU-hours."]}}